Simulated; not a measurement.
{"material": "amorphous W₄₁N₃₃Al₁₃Ir₁₃", "nominal_atomic_percent": {"Al": 13.0, "Ir": 13.0, "N": 33.0, "W": 41.0}, "how_its_cells_were_made": "The learned potential PET-MAD-S 1.6 cooled 6 melts of about 100 atoms (starting temperature 4000 to 4400 K) at 87 to 97 K/ps, with its pressure corrected to DFT's, to 45% of their starting temperature, and then to 300 K in a few ps. VASP, in r²SCAN at one k-point, without spin, then relaxed each glass's atoms and volume at 0 K. Springs keep nitrogen atoms from pairing while a cell is hot, so a real melt might lose that nitrogen as gas. So fast a quench leaves more disorder than a real glass has, and the composition may really crystallise or unmix.", "cell": "Number 4 of 5. One cell's values scatter about the glass's.", "atoms_in_the_cell": {"Al": 13, "Ir": 13, "N": 32, "W": 40}, "structure": {"method": "A learned potential's quench, relaxed in r²SCAN by VASP.", "cubic_cell_side_angstrom": 10.961, "positions_angstrom": {"Al": [[4.58, 3.55, 0.87], [9.23, 2.81, 8.78], [5.87, 3.96, 7.25], [1.25, 0.25, 8.22], [10.33, 8.94, 7.45], [7.37, 0.73, 9.25], [2.41, 4.44, 2.69], [3.8, 7.64, 9.53], [7.69, 7.23, 3.22], [0.51, 5.84, 0.93], [4.11, 10.23, 2.18], [10.61, 2.87, 1.15], [6.44, 4.32, 3.42]], "Ir": [[10.42, 4.45, 10.19], [0.95, 2.87, 8.56], [3.13, 5.63, 4.71], [10.76, 10.92, 5.95], [4.58, 8.37, 0.74], [4.99, 2.22, 2.82], [1.74, 8.61, 8.52], [5.69, 5.63, 5.5], [0.76, 1.08, 10.63], [10.48, 4.91, 7.53], [9.63, 0.48, 8.34], [3.27, 5.76, 0.67], [1.7, 7.91, 0.31]], "N": [[4.91, 2.97, 8.57], [9.13, 6.33, 4.3], [3.96, 10.52, 6.24], [8.04, 7.27, 1.33], [6.97, 5.15, 10.52], [6.97, 8.9, 7.83], [7.36, 0.48, 1.18], [7.51, 3.44, 8.08], [5.81, 2.47, 6.05], [9.22, 2.16, 2.11], [3.42, 7.68, 3.88], [1.37, 2.9, 2.17], [3.28, 4.81, 7.81], [1.23, 8.32, 4.88], [2.62, 1.56, 7.84], [10.67, 0.31, 2.86], [7.62, 0.28, 4.98], [7.21, 9.03, 3.09], [10.91, 8.48, 2.85], [0.68, 5.49, 2.77], [0.79, 3.24, 4.92], [5.19, 7.64, 6.24], [6.19, 6.17, 3.32], [1.58, 0.33, 5.1], [7.51, 6.12, 6.75], [8.6, 3.08, 4.95], [4.39, 0.16, 9.65], [7.82, 4.37, 2.07], [4.97, 10.33, 3.86], [6.3, 0.48, 7.65], [9.13, 9.07, 5.73], [9.0, 9.58, 10.96]], "W": [[8.58, 5.43, 0.71], [1.98, 3.58, 0.02], [10.45, 7.06, 9.36], [6.76, 10.96, 3.11], [0.96, 1.62, 3.73], [2.15, 9.48, 6.16], [1.97, 4.09, 6.49], [7.28, 2.53, 1.55], [7.3, 9.32, 1.11], [8.06, 5.37, 8.69], [5.69, 9.65, 9.25], [7.93, 10.28, 6.71], [8.65, 4.93, 5.7], [4.42, 8.89, 5.06], [6.48, 3.23, 9.99], [2.88, 10.26, 10.64], [9.93, 8.13, 1.14], [1.07, 10.1, 1.81], [4.43, 1.31, 6.99], [3.57, 6.65, 7.11], [5.48, 0.71, 0.34], [10.18, 7.99, 4.67], [1.02, 6.85, 6.37], [3.37, 0.58, 4.41], [4.53, 6.77, 2.58], [8.35, 8.6, 9.3], [6.18, 7.05, 7.94], [3.52, 2.02, 9.66], [9.44, 0.25, 1.31], [4.41, 4.88, 9.43], [10.29, 2.5, 6.22], [9.04, 1.33, 4.0], [7.73, 1.87, 6.52], [1.63, 7.32, 3.1], [4.35, 3.22, 4.98], [2.82, 1.44, 1.47], [6.5, 7.07, 10.63], [10.88, 9.68, 10.24], [1.74, 5.6, 8.99], [0.12, 5.13, 4.63]]}}, "density": {"method": "The volume that VASP's r²SCAN gave after the learned potential's quench.", "known_error": "Against 31 measured amorphous metals it was 3% high on average, and its root-mean-square error in a change was 9%.", "g_per_cm3": 13.4}, "resistivity": {"method": "Calculated by the Kubo–Greenwood formula, in r²SCAN without spin, by our plane-wave PAW DFT code, at 500 eV on a shifted 3×3×3 mesh. The formula's delta function is broadened to a half-width of 0.1 eV at 1/e of its height. The conductivity is averaged over the axes. The structure is VASP's relaxed one, with no thermal motion, so the temperature enters only by the Fermi function. Spin–orbit coupling, localisation beyond the cell, and a real sample's impurities, voids and surfaces are left out.", "known_error": "It narrowly missed our bar on 93 measured amorphous metals with under 40% of Mn, Fe and Co. It was about 10% low on average, and the root-mean-square error of the logarithm was 26% (32% among films), against 53% for one constant. By a split made afterwards, the 71 that are based on transition metals give 21% against 28%, with 83% of clearly different pairs in the right order, where our bar is 85%. All ten that measure over 300 µΩ cm came out at 0.4 to 0.7 of that. Only one of the 93 held nitrogen, and none was a boride or phosphide of an early transition metal.", "cautions": ["Some of these results are doubtful; see the notes after them."], "at_300_k_microohm_cm": 341.0, "at_other_broadenings_microohm_cm": {"0.05 eV": 405.0, "0.2 eV": 294.0, "0.4 eV": 266.0}, "notes_on_the_results": {"cautions": ["In this cell, the program found no broadening at which the conductivity is level at 300 K.", "The ten checked alloys that were calculated at over 200 µΩ cm came out at 0.5 to 1.4 of their measured values, and mostly too low."]}}, "density_of_states": {"method": "Our sums over the same levels, in r²SCAN without spin, by our plane-wave PAW DFT code, each broadened by exp(−x²/s²) with s = 0.15 eV, and counting both spins.", "known_error": "It wasn't checked against measurements. A measured Sommerfeld coefficient is larger than the bare one, by the electrons' coupling to vibrations and spins.", "at_the_fermi_level_per_ev_and_atom": 0.39}, "run_times": ["r²SCAN ground state and Kubo–Greenwood sums in our DFT code (98 atoms): 164 s on 16 vCPUs (AMD EPYC)."]}